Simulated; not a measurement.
{"formula": "Zr3Sn2Se8", "space_group": "C2/m", "property": "spin–orbit splittings at the band edges", "method": {"name": "r²SCAN with spin–orbit coupling", "program": "dft", "known_error": "In our tests on 11 semiconductors with no atom heavier than tellurium, r²SCAN's split-off energies were typically 5% under the measured ones (in Carrier and Wei, arXiv:cond-mat/0403409), while its gaps are usually too narrow, and its spin splittings have had only one test against measurement (Sakano et al., arXiv:1205.3005)."}, "notes": ["The bands, and so the gap, were made self-consistent with spin–orbit coupling, with no atom moved.", "The crystal has an inversion, which with time reversal keeps every level twofold, so no band's spins are split.", "Coordinates of k are in the reciprocal axes of the conventional cell."], "caution": "The crystal's structure or ground state is in some doubt; see the notes after the results.", "values": {"r²SCAN_gap_without_the_coupling_eV": 0.6, "r²SCAN_gap_with_the_coupling_eV": 0.59, "valence_top_at": "near k = (0.99, 0.32, 0)", "conduction_bottom_at": "Γ", "valence_spin_splitting_meV": 0, "valence_spin_splitting_coefficient_α_eV_Å": 0, "conduction_spin_splitting_meV": 0, "conduction_spin_splitting_coefficient_α_eV_Å": 0}, "structure": {"cell": {"a": 14.494, "b": 7.68, "c": 6.749, "beta": 107.25}, "sites": [["Zr", "2a", 0, 0, 0], ["Zr", "4h", 0, 0.2623, 0.5], ["Sn", "4i", 0.2513, 0, 0.8341], ["Se", "4i", 0.1093, 0, 0.3982], ["Se", "4i", 0.3835, 0, 0.5614], ["Se", "8j", 0.1119, 0.2426, 0.9013]], "relaxed_in": "r²SCAN+rVV10", "starting_structure": "a calculated one from the Alexandria database"}, "ground_state": {"method": "r²SCAN+rVV10", "program": "dft", "energy_above_hull_meV_per_atom": 82, "magnetic_order": "none"}, "notes_on_the_results": {"notes": ["Without the coupling, neither edge is a threefold level that lies clear of the other bands, so no split-off energy is given.", "The remaining notes are on the crystal's structure and ground state.", "At its size, the gap in r²SCAN+rVV10 is typically 20 to 40% too narrow, by our tests, and can be under half the real one."]}, "run_times": {"this_property": ["r²SCAN single point, 2 runs (13 atoms): 13 s (30 k-points) and 20 s (120 k-points) on 4 vCPUs (Intel Xeon).", "r²SCAN single point with band energies, 2 runs (13 atoms, 72 k-points): 12 s (bands at 37 k-points) and 16 s (bands at 117 k-points) on 16 vCPUs (AMD EPYC).", "r²SCAN single point with band energies (13 atoms, 72 k-points, bands at 17 k-points): 19 s on 4 vCPUs (Intel Xeon).", "r²SCAN+SOC single point with band energies (13 atoms, 48 k-points, with a search for the band edges over many further k-points): 29 s on 16 vCPUs (AMD EPYC).", "Together these used 19 vCPU-minutes."]}}